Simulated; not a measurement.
{"formula": "RbHgAuSe2", "space_group": "P2/c", "property": "orbital make-up of the electronic states", "method": {"name": "r²SCAN+rVV10, with Löwdin's projections of the states", "program": "our DFT code", "known_error": "In our tests on 61 crystals, our DFT code and VASP agreed within 0.05 eV on a centre and 1 point on a share nine times in ten, but another choice of orbitals often changes a share by 10 to 60% of itself, and typically moves a centre by 0.1 eV, or by 0.3 for an early metal's d and 0.7 for a metal's p."}, "notes": ["Our DFT code projects the states on free atoms' orbitals, made orthogonal by Löwdin's method, and our own script averages over energy, so counts and shares are approximate.", "A shell's centre is the mean energy of the middle 80% of its filled states, over all its element's atoms, and its marks are the means around their 10% and 90% points. Its count includes its share of the bonds, so a formally empty shell has one too.", "Energies are from the valence-band top, and states are counted down to −12 eV, or −17 for Rb 4p, Hg 5d and Se 4p. A shell may have gaps between its marks, so its centre is a mean and needn't be a level. Weight in a distant band can pull a mark far out, and the centre too.", "The shares of the highest filled and the lowest empty state are means over any states that are degenerate with them. Those within 0.3 eV can differ, since a flatter band nearby can outweigh that state.", "The remaining notes are on the crystal's structure and ground state.", "The gap in r²SCAN+rVV10 is typically 20 to 30% too narrow, by our tests."], "caution": "Some of these results are doubtful; see the notes after them.", "values": {"filled_shells": {"Rb 4p": {"electrons_per_atom": 6.0, "centre_eV": -11.31, "lower_mark_eV": -11.4, "upper_mark_eV": -11.2}, "Hg 5d": {"electrons_per_atom": 10.0, "centre_eV": -6.81, "lower_mark_eV": -7.1, "upper_mark_eV": -5.7}, "Au 5d": {"electrons_per_atom": 9.6, "centre_eV": -3.39, "lower_mark_eV": -4.9, "upper_mark_eV": -1.9}, "Se 4p": {"electrons_per_atom": 4.9, "centre_eV": -2.62, "lower_mark_eV": -5.7, "upper_mark_eV": -0.8}}, "shares_within_0.3_eV_of_the_valence_band_top_percent": {"Se 4p": 76, "Au 5d": 14, "Hg 5d": 6, "the rest": 4}, "shares_within_0.3_eV_of_the_conduction_band_bottom_percent": {"Se 4p": 32, "Au 5d": 4, "the rest": 63}, "shares_of_the_highest_filled_state_percent": {"Se 4p": 78, "Au 5d": 14, "Hg 5d": 6, "the rest": 3}, "shares_of_the_lowest_empty_state_percent": {"Se 4p": 20, "Au 5d": 11, "the rest": 68}}, "structure": {"cell": {"a": 7.13, "b": 6.034, "c": 7.304, "beta": 107.99}, "sites": [["Rb", "2e", 0, 0.2885, 0.25], ["Hg", "2f", 0.5, 0.0153, 0.25], ["Au", "2b", 0.5, 0.5, 0], ["Se", "4g", 0.2612, 0.2028, 0.9265]], "relaxed_in": "r²SCAN+rVV10", "starting_structure": "a calculated one from the Alexandria database"}, "ground_state": {"method": "r²SCAN+rVV10", "program": "our DFT code", "energy_above_hull_meV_per_atom": 25, "magnetic_order": "none"}, "notes_on_the_results": {"notes": ["The highest energy at which Rb 4p holds most of the states is −11.17 eV, and the next band begins 3.90 eV above that.", "The rest of the states lies in shells that aren't named, such as most elements' outer s, or in no orbital, as between the atoms. At the conduction-band bottom it is so large that the named shells are a poor description. Most metals' empty p shells aren't projected on, so their neighbours' counts and shares take in part of that weight.", "These states are calculated without spin–orbit coupling, which would split Au 5d, Hg 5d, Rb 4p and Se 4p."]}, "run_times": {"this_property": ["Our DFT code, r²SCAN+rVV10 single point with density of states (10 atoms, 4×4×4 k-mesh, 576-point k-mesh for the density of states): 66 s on 16 vCPUs (Intel Xeon)."]}}